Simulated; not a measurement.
{"formula": "ScAlO3", "space_group": "Pnma", "property": "effective masses", "method": {"name": "r²SCAN without spin–orbit coupling or phonons, as the bare bands' conductivity masses, averaged over each edge's carriers at 300 K", "program": "The DFT code and BoltzTraP2 26.3.1", "known_error": "We have no test on bands as narrow as its electrons', whose masses depend strongly on the functional, and whose real carriers often hop as small polarons, while in our tests the holes' masses of nine semiconductors were 13% off HSE06's."}, "notes": ["A carrier's mass is the harmonic mean over directions.", "The distance to the next band is the least at one k-point, among the states within 0.1 eV of the edge.", "Coordinates of k are in the reciprocal axes of the conventional cell.", "The remaining notes are on the crystal's structure and ground state.", "The gap in r²SCAN is typically 20 to 30% too narrow, by our tests."], "structure": {"cell": {"a": 5.223, "b": 7.211, "c": 4.928}, "sites": [["Sc", "4c", 0.0695, 0.25, 0.4783], ["Al", "4a", 0, 0, 0], ["O", "4c", 0.4555, 0.25, 0.6208], ["O", "8d", 0.1948, 0.5617, 0.6916]], "relaxed_in": "r²SCAN", "starting_structure": "a measured one from the Crystallography Open Database"}, "values": {"electron_mass_mₑ": 3.6, "electron_masses_by_direction_mₑ": {"along a": 2.2, "along c": 2.9, "along b": 43}, "electron_density_of_states_mass_mₑ": 7.6, "effective_density_of_conduction_states_at_300_K_per_cm3": 5.3e+20, "conduction_bottom_at": "near k = (0, 0, 0.43)", "distance_to_the_next_conduction_band_eV": 0.0, "hole_mass_mₑ": 1.6, "hole_masses_by_direction_mₑ": {"along b": 0.73, "along a": 3.6, "along c": 4.5}, "hole_density_of_states_mass_mₑ": 2.2, "effective_density_of_valence_states_at_300_K_per_cm3": 8.1e+19, "valence_top_at": "Γ", "distance_to_the_next_valence_band_eV": 0.1}, "ground_state": {"method": "r²SCAN", "program": "dft", "energy_above_hull_meV_per_atom": 14, "magnetic_order": "none"}, "run_times": {"this_property": ["r²SCAN single point with band energies, 5 runs (20 atoms, 72 k-points): from 4 s (bands at 60 k-points) to 18 s (bands at 257 k-points) on 16 vCPUs, summing to 50 s.", "r²SCAN single point with band energies (20 atoms, 72 k-points, bands at 1 k-point): 8 s on 4 vCPUs (AMD EPYC).", "BoltzTraP2, band interpolation and Boltzmann transport (20 atoms, 10 bands, 453 irreducible k-points): 8 s on 4 vCPUs (AMD EPYC).", "Together these used 14 vCPU-minutes."]}}